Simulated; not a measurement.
{"step": "AlH3* → AlH2* + H*", "face": "NiAl(100)", "about": "Part of a network of reactions for the thermal atomic layer deposition of NiAl on itself. The slab was cut from the crystal at rev-vdW-DF2's lattice (a = 2.881 Å), and is 8.6 Å thick, with its lowest 57% of atoms held and Al outermost. In rev-vdW-DF2 its surface energy is 26% above that of the lowest face that was tried, (110), at chemical potentials midway between those of the film's equilibria with its two neighbouring solids. In rev-vdW-DF2's tests of this slab with Cl, CO and an adatom, a finer k-mesh than the energies' moved an energy of adsorption by up to 0.02 eV (1.4%), a wider cell (where the site was the same) by 0.007 eV (0.4%), and more held layers by 0.03 eV (1.9%), where the percentages are of those energies' mean size.", "method": "Plane-wave PAW DFT in our DFT code. rev-vdW-DF2 made the structures and vibrations, from starts that learned potentials proposed, and r²SCAN+rVV10, optB88-vdW and RPBE are single points on those structures. optB88-vdW is close kin to rev-vdW-DF2, so their agreement shows little, and RPBE has no dispersion, so it binds large fragments too weakly. A star marks what is adsorbed. Each fragment is alone in its cell on a clean face, where a film that grows is crowded and rough. Energies are electronic, with no zero-point energy unless they say so. The slab is Al48Ni36, with its lowest 48 atoms held, in a cell of 1.00 nm² by 25 Å, with a dipole correction. Its k-mesh is 2×2 shifted for structures and 3×3 shifted for energies, which are extrapolated from a Gaussian smearing of 0.2 eV. Each energy had a search for lower electronic states. rev-vdW-DF2's also tested for a magnet, and the other methods have spin only where it found one. Wavenumbers are with the slab held still, so by the reduced mass the stretch of a bond to one of its atoms is too low, by up to about half where that atom is much the lighter. Reactants and products are each at their lowest found, and apart, from runs that aren't among those timed here. Free molecules and solids were relaxed in rev-vdW-DF2 too, in cells and meshes of their own, and each method has one cutoff for them and the slab. Atoms count as bonded within 1.22 times the sum of their covalent radii plus 0.1 Å, and hollows of different stacking aren't told apart.", "search": "The learned potential PET-MAD began 18 scans and 40 guesses with the bonds half made, and refined the lowest, which it also tried at 24 other places. Another learned potential climbed from 32 copies of the lowest tops. DFT tried 4 of the lowest paths, and a lower one may exist. Moves between sites and conformers are taken to be faster than the step. One calculator jumped between all these structures, which is the likely cause of any warning on its trajectory's energy.", "known_errors": ["Against 15 barriers of small molecules on Ru, Rh, Ir and NiAl, derived from measurements (three are those of functionals that match molecular beams, one of them RPBE), the mean absolute error was 0.41 eV (46% of the mean size) in rev-vdW-DF2, 0.50 (55%) in r²SCAN+rVV10, 0.35 (39%) in optB88-vdW and 0.16 (18%) in RPBE. On average rev-vdW-DF2 put the 7 from the gas 0.56 eV (77%) too low, the 5 splittings on the surface 0.29 eV (31%) too low and the 3 recombinations 0.28 eV (22%) too high. In rev-vdW-DF2, 29 differences between them of over 0.2 eV (0.87 on average) were 58% off, and 86% had the right sign. So rev-vdW-DF2 missed our pass mark (0.2 eV and 25%, with differences under 50% off and 85% right in sign). RPBE met it. Trends between faces are barely tested. No measured case had a halogen, a precursor or a large ligand, or was on Mo or a silicide.", "In all 26 whole reactions that were checked against tabulated enthalpies (of metal halides, carbonyls and RuO₄), all four methods put the way from the gaseous precursor to the film too far uphill, by a mean 1.6 to 1.9 eV a molecule (47% to 57% of the mean size). Their spread doesn't show this error, and how it's shared among the steps is unknown.", "A random 162 steps were searched again on PET-MAD alone, about three times as hard and from another seed. In rev-vdW-DF2 its top was over 0.1 eV lower (about 14% of a typical barrier) in 24, and that much higher in 11. Only 10 of the lower ones were converged saddles that lead to the products, and those were at most 0.5 eV lower.", "As a test of the program alone, VASP made r²SCAN+rVV10 single points on the same structures for 1099 steps of smaller fragments without spin. Its barriers differed from our DFT code's by a mean 0.004 eV (0.6% of their mean size), and by at most 0.03."], "outcome": "The top is a saddle that was converged on DFT's forces, with a negative curvature along its mode. DFT relaxations from its two sides gave the structures before and after it. Those could stop at 0.05 eV/Å, so either may be a shelf and no true minimum.", "top_above_the_reactants_eV": {"rev-vdW-DF2": 0.4, "r²SCAN+rVV10": 0.5, "optB88-vdW": 0.4, "RPBE": 0.39, "range": "0.11 eV, 26% of their mean size (0.10 eV without RPBE)"}, "top_above_the_free_molecule_eV": {"rev-vdW-DF2": -2.48, "r²SCAN+rVV10": -2.74, "optB88-vdW": -2.42, "RPBE": -1.99, "range": "0.75 eV, 31% of their mean size (0.32 eV without RPBE)", "signs": "agree"}, "reaction_energy_eV": {"rev-vdW-DF2": -0.01, "r²SCAN+rVV10": 0.04, "optB88-vdW": -0.06, "RPBE": -0.16, "range": "0.20 eV, of values near zero (0.10 eV without RPBE)", "signs": "differ"}, "rates": {"about": "By transition-state theory, at kT/h over the highest in free energy of the top and the two sides, with no tunnelling, diffusion or count of equivalent paths. Where two fragments meet, a constant is per site, and is to be multiplied by both coverages. The adsorbate's atoms vibrate harmonically on a rigid slab, with imaginary modes and those under 50 cm⁻¹ raised to that, which understates the entropy of what is loosely bound.", "°C": [200, 300, 400], "forward": {"rev-vdW-DF2_zero_point_change_to_the_top_eV": -0.06, "rev-vdW-DF2_prefactor_over_the_top_at_300_°C_per_s": "1.7e+13", "log10_rate_constant_per_s": {"rev-vdW-DF2": [9.6, 10.3, 10.8], "r²SCAN+rVV10": [8.5, 9.4, 10.1], "optB88-vdW": [9.6, 10.3, 10.8], "RPBE": [9.7, 10.4, 10.9], "range": [1.2, 1.0, 0.8], "range_without_RPBE": [1.1, 0.9, 0.7]}}, "backward": {"rev-vdW-DF2_zero_point_change_to_the_top_eV": -0.02, "rev-vdW-DF2_prefactor_over_the_top_at_300_°C_per_s": "3.0e+12", "log10_rate_constant_per_s": {"rev-vdW-DF2": [8.3, 9.0, 9.5], "r²SCAN+rVV10": [7.8, 8.6, 9.2], "optB88-vdW": [7.7, 8.6, 9.1], "RPBE": [6.8, 7.8, 8.5], "range": [1.5, 1.2, 1.0], "range_without_RPBE": [0.6, 0.4, 0.4]}}, "from_the_gas": {"about": "Of an ideal gas that is trapped at every collision, and then either leaves or takes this step, on 15 sites a nm².", "collisions_per_site_and_s_at_10_Pa": [15000.0, 13000.0, 12000.0], "log10_chance_per_collision": {"rev-vdW-DF2": [0.0, 0.0, 0.0], "r²SCAN+rVV10": [0.0, 0.0, 0.0], "optB88-vdW": [0.0, 0.0, 0.0], "RPBE": [0.0, 0.0, 0.0], "range": [0.0, 0.0, 0.0], "range_without_RPBE": [0.0, 0.0, 0.0]}}}, "in_rev-vdW-DF2": {"apart": {"AlH3*": "Al to 4 Al and 1 Ni; H to 1 Al (×3)", "AlH2*": "Al to 4 Al; H to 1 Al", "H*": "H to 1 Al"}, "along_the_path": {"before": {"eV_against_the_top_on_the_structures_mesh": -0.41, "parting_Al1–H2_Å": 1.87, "bonded": "Al to 4 Al and 1 Ni; H to 1 Al (×3)"}, "top": {"eV_against_the_top_on_the_structures_mesh": 0.0, "parting_Al1–H2_Å": 2.92, "bonded": "Al to 4 Al; H to 1 Al (×3)"}, "after": {"eV_against_the_top_on_the_structures_mesh": -0.14, "parting_Al1–H2_Å": 3.41, "bonded": "Al to 4 Al and 1 Ni; H to 2 Al; H to 1 Al (×2)"}}, "at_the_top": {"bonds_to_the_slab_Å": {"Al1–Al(s)": [2.63, 2.74, 2.84, 2.88], "H2–Al(s)": [1.67], "H3–Al(s)": [1.77], "H4–Al(s)": [1.72]}, "own_bonds_Å": {"Al1–H3": 1.79, "Al1–H4": 1.78}, "bader_charge_e": -1.63, "bader_charges_e": {"Al1": 0.79, "H2": -0.74, "H3": -0.83, "H4": -0.84}, "work_function_eV": {"clean": 4.22, "with_it": 4.26}, "largest_move_of_a_slab_atom_Å": 0.16, "wavenumbers_cm-1": "488i 141 183 210 527 585 666 1086 1131 1146 1303 1488", "structure_Å": "Al1 0.00 0.00 1.79; H2 0.08 -2.89 1.42; H3 1.77 0.23 1.78; H4 -0.12 1.78 1.68; Al(s) -1.89 -0.52 0.03; Al(s) 0.60 -2.17 0.00; Al(s) 2.24 0.33 0.07; Al(s) -0.18 2.05 -0.02"}}, "notes": ["No barrier was sought between the gas and its adsorbed state."], "run_times": ["a search for a fragment's poses with the learned potential PET-MAD (88 atoms): 177 s on 16 vCPUs (AMD EPYC).", "a search for a step's saddles with the learned potential PET-MAD (88 atoms): 977 s on 16 vCPUs (Intel Xeon).", "rev-vdW-DF2 search for a saddle and its ends in our DFT code, with the learned potential PET-MAD choosing the steps, 2 runs (88 atoms): 256 to 896 s each on 16 vCPUs (AMD EPYC, Intel Xeon).", "rev-vdW-DF2 relaxation of a slab in our DFT code (84 atoms): 53 s on 16 vCPUs (Intel Xeon).", "rev-vdW-DF2 single point on a slab in our DFT code, with a search for lower electronic states, 3 runs (84 to 88 atoms): 25 to 516 s each on 16 vCPUs (AMD EPYC, Intel Xeon).", "r²SCAN+rVV10 single point on a slab in our DFT code, with a search for lower electronic states, 2 runs (84 to 88 atoms): 124 to 214 s each on 16 vCPUs (AMD EPYC, Intel Xeon).", "optB88-vdW single point on a slab in our DFT code, with a search for lower electronic states, 2 runs (84 to 88 atoms): 37 to 42 s each on 16 vCPUs (AMD EPYC).", "RPBE single point on a slab in our DFT code, with a search for lower electronic states, 2 runs (84 to 88 atoms): 39 to 58 s each on 16 vCPUs (Intel Xeon).", "searches for saddles and their ends with a learned potential, and not DFT (88 atoms): 12 s on one shared H100.", "rev-vdW-DF2 force constants of an adsorbate by finite differences in our DFT code (88 atoms): 415 s on 16 vCPUs (Intel Xeon)."]}